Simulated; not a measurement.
{"formula": "Pd7CuSb2", "space_group": "I4/mmm", "property": "plasma frequency and Fermi velocity", "method": {"name": "r²SCAN", "program": "The DFT code and BoltzTraP2 26.3.1", "known_error": "In our tests on 28 metals, its plasma frequencies missed the measured ones by 13% in the median and were mostly too high, most of all in the magnets Fe and FeSn, at 1.7 and 2.6 times the measured."}, "notes": ["BoltzTraP2 interpolated the bands from 741 irreducible k-points. The sums over the Fermi surface are at 300 K, without spin–orbit coupling. The plasma frequency is Drude's, unscreened. All electrons are taken to have one mean free path λ, which isn't calculated. Correlations that make electrons heavier are left out."], "values": {"plasma_frequency_eV": 5.05, "rms_fermi_velocity_1e5_m_per_s": 6.86, "resistivity_times_mean_free_path_1e-16_ohm_m2": 14.4, "lowest_plasma_frequency_eV": 4.65, "highest_plasma_frequency_eV": 5.75, "resistivity_times_mean_free_path_along_best_axis_1e-16_ohm_m2": 11.6, "resistivity_times_mean_free_path_along_worst_axis_1e-16_ohm_m2": 16.2}, "structure": {"cell": {"a": 3.982, "c": 21.656}, "sites": [["Pd", "2a", 0, 0, 0], ["Pd", "4d", 0, 0.5, 0.25], ["Pd", "8g", 0, 0.5, 0.0863], ["Cu", "2b", 0, 0, 0.5], ["Sb", "4e", 0, 0, 0.1659]], "relaxed_in": "r²SCAN", "starting_structure": "a calculated one from the Alexandria database"}, "ground_state": {"method": "r²SCAN", "program": "dft", "energy_above_hull_meV_per_atom": 86, "magnetic_order": "none"}, "notes_on_the_results": {"notes": ["The plasma frequency is 4.65 eV in the ab plane and 5.75 along c, with a root mean square of 5.05. On their own k-mesh, these sums have 0.36 states per eV and atom at the Fermi level.", "The resistivity times λ is 16.2 × 10⁻¹⁶ Ω m² in the ab plane and 11.6 along c, with a harmonic mean of 14.4."]}, "run_times": {"this_property": ["r²SCAN single point with band energies (10 atoms, 256 k-points, bands at 60 k-points): 40 s on 4 vCPUs (Intel Xeon).", "r²SCAN single point with band energies, 6 runs (10 atoms, 256 k-points): from 12 s (bands at 320 k-points) to 21 s (bands at 741 k-points) on 16 vCPUs, summing to 1.8 min.", "BoltzTraP2, band interpolation and Boltzmann transport, 4 runs (10 atoms, 7 bands): from 10 s (119 irreducible k-points) to 14 s (741 irreducible k-points) on 4 vCPUs (Intel Xeon), summing to 45 s.", "Together these used 34 vCPU-minutes."]}}